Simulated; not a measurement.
{"formula": "VNi9Al2", "space_group": "P4/mmm", "property": "optical response and colour of a metal", "method": {"name": "r²SCAN", "program": "dft", "known_error": "In our tests on 21 metals, its reflectance near 633 nm missed the measured one by 4 percentage points in the median, but by 19 to 28 in copper, TiN and AuAl₂, and in an earlier test by 38 in VN."}, "notes": ["The spectrum is that of independent particles, without local fields or spin–orbit coupling. The free electrons' damping isn't calculated, but taken as 0.1 eV. The transitions between bands are smeared by 0.1 eV, and their lifetimes, which would smooth peaks and dips, are left out.", "A reflectance is a flat surface's at normal incidence, and the colour is that of its mirror reflection in daylight. They and ε are means over polarisations. The film is free-standing and has that mean ε, and the sunlight is AM1.5G. The sphere is far smaller than the wavelength, and a value for a range is a mean over photon energy.", "These are the figures of the magnetic order that is given, and can change much with that order. The plasma energy and colour can be far off if the moments are false.", "The lowest plasmon is taken as the first energy at which ε₁ rises through zero with an ε₂ under 2, or under 5 if that zero is sharp. The strongest peak of energy loss can lie far higher. Over 8 eV ε₁ often grazes zero, so the plasmon can be many eV wide, and another zero could have counted. Its energy hasn't been tested against measurement."], "caution": "The crystal's structure or ground state is in some doubt; see the notes after the results.", "structure": {"cell": {"a": 3.526, "c": 10.514}, "sites": [["V", "1a", 0, 0, 0], ["Ni", "1c", 0.5, 0.5, 0], ["Ni", "2e", 0, 0.5, 0.5], ["Ni", "2h", 0.5, 0.5, 0.3324], ["Ni", "4i", 0, 0.5, 0.1631], ["Al", "2g", 0, 0, 0.3349]], "relaxed_in": "r²SCAN", "starting_structure": "a calculated one from the Materials Project"}, "values": {"unscreened_plasma_energy_of_free_electrons_eV": 2.41, "least_unscreened_plasma_energy_over_polarisations_eV": 2.03, "polarisation_of_plasmon_and_onset": "across c", "lowest_plasmon_eV": 13.35, "interband_onset_eV": null, "reflectance_percent": {"450 nm": 65, "550 nm": 68, "633 nm": 68, "650 nm": 69}, "permittivity_at_633_nm": {"ε1": -11, "ε2": 34}, "interband_ε2": {"0.5 eV": 41, "0.75 eV": 58, "1 eV": 65, "1.25 eV": 69, "1.5 eV": 56, "2 eV": 33, "3 eV": 13, "5 eV": 5.9}, "plasmonic_quality_−ε1/ε2_at_633_nm": 0.33, "colour_CIELAB": {"L*": 86, "a*": -2, "b*": 2, "C*": 3}, "sunlight_absorbed_by_an_opaque_piece_percent": 33, "daylight_through_a_10_nm_film_percent": 13, "width_of_hyperbolic_range_eV": 0.0, "absorption_of_a_small_sphere_in_water_um2_per_um3": {"400 to 700 nm": 12, "700 to 1350 nm": 2.3}, "mean_interband_ε2_from_800_to_2500_nm": 60}, "ground_state": {"method": "r²SCAN", "program": "dft", "energy_above_hull_meV_per_atom": 0, "magnetic_order": "ferrimagnetic", "kind_of_order_is_decided_in_this_method": false}, "notes_on_the_results": {"notes": ["The free electrons' plasma energy is 2.41 eV (2.6 across c and 2.0 along c). The plasmon is given for light polarised across c, where the crystal conducts best. That polarisation's ε₁ first rises through zero at 0.29 eV, but with an ε₂ of 51 that is too damped to count as a plasmon. The lowest zero that is sharp, or has little loss, is the plasmon at 13.35 eV.", "Up to 8 eV, the mean ε₂ of the transitions between bands has local peaks of 72 at 1.2 eV and 8.3 at 6.0 eV. For light polarised across c, the ε₂ of the transitions between bands is already over 1 at 0.3 eV, the lowest energy that is looked at, so no onset is given. A clear window, in which it stays under 1 just above the plasmon, is looked for only where the plasmon lies under 5 eV.", "At 633 nm, depending on the polarisation, it reflects 70% across c and 65% along c, a contrast of 5 points.", "The absorption of a small sphere of it in water has no strong, clear peak between 0.5 and 5 eV, but rises to 82 μm² per μm³ by 5 eV. The sphere's plasmon needs ε₁ near −3.5 and a small ε₂.", "From 5.78 eV to 5.93 eV, ε₁ is negative for one polarisation and positive for another, and that is the widest of several such stretches. But to count as hyperbolic it has to be larger in size than ε₂ in both, and no such range is 0.05 eV wide. Within that stretch it comes nearest at 5.91 eV, where ε is −0.33 + 7.5i across c and 0.39 + 9.0i along c.", "The remaining notes are on the crystal's structure and ground state.", "The magnetic order is undecided, since the lowest states are too close to rank with confidence. DFT often gives a metal weak moments that the real one lacks, so this one's may not be real."]}, "run_times": {"this_property": ["r²SCAN single point with independent-particle optics (12 atoms, 784 k-points, 196-point k-mesh for the optics, 187 bands, k·p interpolation between the k-points, spin-polarised): 76 s on 16 vCPUs (AMD EPYC)."]}}